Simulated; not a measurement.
{"formula": "Fe5Co2", "space_group": "C2/m", "property": "Bader charges", "method": {"name": "r²SCAN, with Bader's analysis of the density", "program": "our DFT code", "known_error": "In our tests on over 100 crystals, our DFT code's and VASP's mean charges of an element differed by 0.01 e in the median, and by about 0.3 e at most, in perchlorates, where our DFT code's match a calculation with all the electrons."}, "notes": ["Sites are numbered by element in the order of the structure's list, and are given only where an element's atoms differ by 0.05 e or more.", "A Bader charge is not an oxidation state: in a salt it's usually smaller, and in an alloy it also counts how the atoms share the space.", "Our own script averages the atoms' charges, and gives any maximum of the density on a bond between two like atoms of a non-metal or metalloid to those atoms.", "Electrons between the atoms, as in an electride, count as an atom's unless the density has a maximum there.", "The remaining notes are on the crystal's structure and ground state.", "r²SCAN puts the magnetic metals Cr, Fe and Co too low in energy beside many of their compounds, so one that has been made can seem unstable, most of all where that element is among its competing phases.", "r²SCAN can give a metal moments that are too large, or that the real one lacks, and can choose the wrong order."], "values": {"mean_charges_e": {"Fe": 0.05, "Co": -0.14}, "charges_of_unlike_sites_e": {"Fe1": 0.0, "Fe2": 0.1, "Fe3": 0.04}, "mean_basin_volumes_Å3": {"Fe": 11.4, "Co": 11.6}}, "structure": {"cell": {"a": 16.36, "b": 4.006, "c": 2.465, "beta": 95.95}, "sites": [["Fe", "2a", 0, 0, 0], ["Fe", "4i", 0.1453, 0, 0.4222], ["Fe", "4i", 0.4276, 0, 0.2792], ["Co", "4i", 0.286, 0, 0.8581]], "relaxed_in": "r²SCAN", "starting_structure": "a calculated one from the Alexandria database"}, "ground_state": {"method": "r²SCAN", "program": "our DFT code", "energy_above_hull_meV_per_atom": 58, "magnetic_order": "ferromagnetic"}, "notes_on_the_results": {"notes": ["The remaining notes are on the crystal's structure and ground state.", "The crystal lies 58 meV per atom above another structure of this formula, one from Alexandria in space group R-3m."]}, "run_times": {"this_property": ["Our DFT code, r²SCAN single point with Bader charges (7 atoms, 1,152 k-points, spin-polarised): 52 s on 16 vCPUs (AMD EPYC)."]}}